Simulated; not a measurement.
{"formula": "TiVWIr", "space_group": "F-43m", "property": "Bader charges", "method": {"name": "r²SCAN, with Bader's analysis of the density", "program": "our DFT code", "known_error": "In our tests on over 100 crystals, our DFT code's and VASP's mean charges of an element differed by 0.01 e in the median, and by about 0.3 e at most, in perchlorates, where our DFT code's match a calculation with all the electrons."}, "notes": ["A Bader charge is not an oxidation state: in a salt it's usually smaller, and in an alloy it also counts how the atoms share the space.", "Our own script averages the atoms' charges, and gives any maximum of the density on a bond between two like atoms of a non-metal or metalloid to those atoms.", "Electrons between the atoms, as in an electride, count as an atom's unless the density has a maximum there.", "The values leave out spin–orbit coupling."], "structure": {"cell": {"a": 6.145}, "sites": [["Ti", "4a", 0, 0, 0], ["V", "4b", 0.5, 0.5, 0.5], ["W", "4c", 0.25, 0.25, 0.25], ["Ir", "4d", 0.75, 0.75, 0.75]], "relaxed_in": "r²SCAN", "starting_structure": "a calculated one from the Alexandria database"}, "values": {"mean_charges_e": {"Ti": 1.39, "V": 1.07, "W": -0.5, "Ir": -1.96}, "mean_basin_volumes_Å3": {"Ti": 8.8, "V": 9.6, "W": 18.2, "Ir": 21.5}}, "ground_state": {"method": "r²SCAN", "program": "our DFT code", "energy_above_hull_meV_per_atom": 86, "magnetic_order": "none"}, "notes_on_the_results": {"notes": ["The remaining notes are on the crystal's structure and ground state.", "Spin–orbit coupling takes the ground state's density of states at the Fermi level from 0.21 to 0.10 per eV per atom."]}, "run_times": {"this_property": ["Our DFT code, r²SCAN single point with Bader charges (4 atoms, 15×15×15 k-mesh): 17 s on 4 vCPUs (AMD EPYC)."]}}